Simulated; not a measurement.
{"material": "amorphous SiO₂/largely crystalline HfO₂ with an oxide layer of 75% Al and 25% Ca", "family": "dipole layers between amorphous silica and largely crystalline hafnia", "design": {"dopant": "Ca", "codopant": "Al", "share": 75}, "added_cations_1e14_per_cm2": {"Al": 5.44, "Ca": 1.81}, "method": "Learned potentials made this structure. NEP89 quenched the two films, and PET-MAD relaxed them, and then, with every mass set to 25 u, melted the middle of the stack at 5000 K, held it at 3200 K for 4.5 ps, cooled it to 1400 K in 9 ps and then to 100 K, and relaxed it. r²SCAN at 500 eV (PAW, Γ point, dipole correction) then relaxed it for up to 12 steps, towards 0.12 eV/Å. Atoms tagged 0 stayed where the potentials put them, and those tagged 2 moved as one body. The undoped stacks' and crystalline oxides' values were calculated beforehand in the DFT code, with the same PAW files. A threshold shift is the vacuum step of a blank, which is the same stack with a layer of HfO₂, less this stack's.", "check_against_measurements": "This method missed its check: for six elements, differences between mean shifts were 0.32 V off, where 0.25 was allowed and predicting no change gives 0.44. That supports a large change's direction, and not its size. The other quantities are unchecked. Measured with Al alone, in other stacks: +40 mV for each 10¹⁴/cm² (Suarez-Segovia et al., IEEE Electron Device Letters), and +0.12 V for 0.56 nm of its oxide (Zheng et al., IEEE Transactions on Electron Devices, 2022). No measured shift was compared for Ca.", "limits": "There is no silicon channel, gate metal or fixed charge, and the layer was put at the interface by hand. The potentials have no explicit long-range electrostatics. PET-MAD's energies favour large dipoles more than r²SCAN's do, so it probably exaggerates differences between layers. The slab's free faces can set its gap. The melt's height is fixed by an assumed volume for each oxide, which the added thickness mostly repeats.", "note": "This is one small glass. Its step scatters from glass to glass by 0.6 to 1.2 V, depending on the layer, so only the mean of many is a prediction. A state's shares are as the DFT code divides it among the atoms, and another division would give other shares.", "zero_of_the_shifts": "The blank only adds HfO₂ to HfO₂, which should shift nothing, yet its vacuum step lies 0.26 ± 0.05 V from that of the stack with no layer, for an unknown cause. So the zero of these shifts is unsure by about that much, and those from the blank were mostly more negative than the measured ones. This layer's mean shift is negative from the blank and positive from the stack with no layer, so the calculation doesn't show which way it moves a threshold.", "threshold_shift_of_all_cells_V": {"mean": -0.211, "standard_error": 0.076, "cells": 126, "mean_from_the_stack_with_no_layer": 0.06}, "r2SCAN": {"vacuum_step_hafnia_less_silica_eV": -1.199, "slab_gap_eV": 4.099, "highest_filled_state_shares": {"O": 0.96, "Si": 0.0, "Hf": 0.04, "Al": 0.0, "Ca": 0.0}, "lowest_empty_state_shares": {"O": 0.44, "Si": 0.0, "Hf": 0.56, "Al": 0.0, "Ca": 0.0}, "threshold_shift_V": -0.662, "largest_force_left_eV_per_angstrom": 0.094, "dopants": {"Al": {"effective_coordination_number": 3.9, "oxygen_bond_angstrom": 1.765, "share_of_its_oxygens_on_Si": 0.42, "share_of_its_oxygens_on_Hf": 0.53}, "Ca": {"effective_coordination_number": 4.98, "oxygen_bond_angstrom": 2.343, "share_of_its_oxygens_on_Si": 0.5, "share_of_its_oxygens_on_Hf": 0.5}}, "Si_O_Si_bridges": 41, "oxygens_on_one_Si": 14, "O_O_bonds": 0}, "structure_from_the_learned_potentials": {"cell_angstrom": [10.5, 10.5, 28.0], "elements": "O O O O Si O Si O O O O O Si O O Si Si Si O Si Si O O O Si O Si O O Si O O O Si O O O O O Si Si O O Si O O O O O Si Si O O O O O O Si Si O Si O O O Si Si O O Si O O Si O Hf Hf O O O O O O O O O O O O Hf O O Hf Hf O O O Hf Hf O O Hf O Hf Hf O Hf Hf Hf Hf O O Hf O Hf O O O O O O O O O O Hf O O O O Hf Hf Hf Hf O O O O Hf O Hf O O Hf O O O Al O Al O O O Ca O Ca O Al Al O Al O O O Al", "tags": "0100111100100001010001101111000100100000111011001000101111110001101011012121122222111221122212221112111211211122221211112111212221121222222121111111111111111111111", "positions_angstrom": [[7.958, 3.794, 7.377], [6.187, 8.89, 9.92], [5.118, 6.359, 5.077], [9.864, 5.05, 5.826], [2.918, 9.619, 9.339], [0.997, 2.83, 9.642], [3.668, 4.916, 9.956], [6.973, 5.122, 11.647], [9.252, 0.925, 7.529], [0.346, 1.408, 5.396], [3.475, 3.887, 11.208], [6.62, 9.999, 7.391], [1.799, 3.466, 8.34], [5.679, 4.941, 7.166], [5.818, 0.955, 5.218], [10.42, 7.518, 11.819], [1.825, 1.175, 6.073], [6.63, 5.382, 10.092], [1.164, 7.209, 6.284], [4.845, 2.131, 5.769], [5.746, 4.946, 5.533], [6.581, 3.857, 9.437], [5.032, 9.734, 12.414], [1.703, 10.051, 6.079], [0.86, 1.295, 10.222], [5.063, 5.751, 9.892], [8.906, 2.291, 17.285], [5.849, 5.395, 16.619], [5.318, 7.782, 7.407], [0.31, 5.913, 6.858], [3.46, 8.271, 5.732], [3.037, 1.46, 12.489], [8.858, 8.914, 8.558], [5.643, 9.071, 8.34], [3.04, 8.633, 10.629], [2.117, 8.838, 8.158], [7.311, 4.863, 5.069], [4.976, 3.59, 5.017], [1.847, 2.175, 7.361], [2.095, 8.552, 6.559], [8.997, 7.318, 9.062], [7.44, 0.009, 11.73], [7.719, 0.988, 9.478], [9.296, 1.217, 5.899], [0.657, 7.932, 15.767], [3.313, 3.941, 8.707], [4.357, 10.012, 8.658], [9.771, 6.56, 7.884], [7.593, 6.484, 9.368], [6.4, 3.652, 7.85], [5.002, 7.804, 5.807], [8.697, 2.614, 5.323], [9.932, 7.091, 10.338], [8.28, 0.032, 5.35], [10.215, 0.322, 9.7], [7.664, 2.593, 11.828], [2.592, 6.105, 10.082], [8.902, 0.06, 8.818], [6.343, 9.294, 11.534], [1.423, 7.0, 12.142], [6.719, 10.214, 5.754], [3.318, 1.574, 5.495], [5.481, 2.404, 7.279], [0.394, 1.392, 11.827], [7.06, 1.391, 10.906], [8.514, 4.124, 5.881], [2.247, 0.503, 9.882], [6.064, 8.851, 5.129], [6.88, 3.809, 12.637], [7.54, 4.186, 14.042], [1.253, 4.799, 7.591], [2.808, 7.173, 11.311], [6.406, 2.44, 21.159], [1.451, 2.289, 18.88], [7.871, 2.438, 22.552], [7.801, 3.443, 16.95], [1.533, 4.196, 19.51], [1.153, 5.94, 21.162], [1.154, 9.445, 21.159], [1.156, 2.444, 21.169], [9.129, 9.454, 20.961], [3.917, 7.694, 22.918], [3.928, 5.714, 18.235], [10.356, 3.01, 17.646], [0.205, 0.763, 19.343], [6.723, 4.186, 22.981], [3.88, 9.455, 20.963], [2.616, 8.561, 15.903], [9.751, 9.061, 17.515], [3.916, 4.192, 22.929], [5.293, 7.689, 21.453], [7.876, 5.937, 22.551], [5.422, 7.782, 19.246], [1.478, 7.693, 22.971], [9.132, 2.441, 20.97], [5.287, 0.691, 21.451], [6.193, 6.009, 18.533], [10.474, 9.121, 11.75], [7.413, 7.052, 14.906], [0.037, 0.693, 21.454], [2.725, 0.552, 18.767], [4.28, 9.481, 18.839], [0.937, 9.529, 18.636], [6.729, 7.688, 22.977], [2.18, 6.062, 19.146], [1.063, 4.087, 16.04], [7.876, 9.442, 22.548], [3.628, 1.219, 16.642], [5.438, 0.61, 19.343], [9.011, 9.493, 14.034], [2.626, 5.94, 22.548], [6.403, 9.44, 21.163], [2.624, 2.442, 22.556], [9.163, 4.192, 22.925], [2.208, 2.636, 17.033], [1.472, 0.69, 22.98], [1.237, 5.77, 17.408], [5.142, 2.253, 17.209], [0.386, 7.487, 19.213], [8.14, 1.512, 18.475], [9.163, 0.69, 22.926], [8.067, 6.351, 17.749], [5.976, 4.21, 19.354], [7.75, 5.192, 15.719], [6.72, 0.691, 22.977], [5.462, 1.54, 10.788], [3.914, 0.693, 22.925], [1.475, 4.194, 22.983], [0.041, 7.693, 21.449], [6.373, 2.317, 18.699], [10.038, 6.945, 17.273], [0.04, 4.19, 21.457], [0.647, 0.447, 14.087], [9.13, 5.943, 20.965], [9.168, 7.694, 22.918], [3.883, 5.938, 20.965], [2.625, 9.445, 22.546], [3.881, 2.445, 20.971], [5.288, 4.187, 21.456], [1.475, 10.247, 16.691], [6.404, 5.936, 21.166], [10.139, 10.013, 15.715], [2.93, 4.694, 15.564], [1.244, 3.314, 14.139], [5.324, 3.377, 12.899], [3.822, 0.076, 13.397], [4.218, 9.739, 16.857], [4.349, 2.457, 11.731], [6.955, 8.081, 12.4], [3.997, 1.122, 14.779], [9.484, 6.914, 12.948], [3.138, 4.755, 13.338], [3.084, 9.168, 14.129], [5.143, 7.739, 13.864], [3.912, 6.674, 12.368], [10.058, 10.372, 12.784], [8.239, 7.876, 13.615], [3.932, 7.118, 15.694], [4.083, 5.586, 16.493], [2.622, 8.274, 18.419], [9.272, 1.221, 16.122], [9.796, 5.296, 15.901], [1.421, 1.822, 13.267]]}, "structure_after_r2SCAN": {"cell_angstrom": [10.5, 10.5, 28.0], "elements": "O O O O Si O Si O O O O O Si O O Si Si Si O Si Si O O O Si O Si O O Si O O O Si O O O O O Si Si O O Si O O O O O Si Si O O O O O O Si Si O Si O O O Si Si O O Si O O Si O Hf Hf O O O O O O O O O O O O Hf O O Hf Hf O O O Hf Hf O O Hf O Hf Hf O Hf Hf Hf Hf O O Hf O Hf O O O O O O O O O O Hf O O O O Hf Hf Hf Hf O O O O Hf O Hf O O Hf O O O Al O Al O O O Ca O Ca O Al Al O Al O O O Al", "tags": "0100111100100001010001101111000100100000111011001000101111110001101011012121122222111221122212221112111211211122221211112111212221121222222121111111111111111111111", "positions_angstrom": [[7.958, 3.794, 7.377], [6.229, 8.866, 9.889], [5.118, 6.359, 5.077], [9.864, 5.05, 5.826], [2.912, 9.649, 9.317], [0.975, 2.848, 9.636], [3.73, 4.923, 9.947], [7.123, 5.146, 11.622], [9.252, 0.925, 7.529], [0.346, 1.408, 5.396], [3.534, 3.968, 11.262], [6.62, 9.999, 7.391], [1.799, 3.466, 8.34], [5.679, 4.941, 7.166], [5.818, 0.955, 5.218], [10.58, 7.508, 11.783], [1.825, 1.175, 6.073], [6.706, 5.369, 10.085], [1.164, 7.209, 6.284], [4.845, 2.131, 5.769], [5.746, 4.946, 5.533], [6.62, 3.845, 9.432], [5.15, 9.676, 12.355], [1.703, 10.051, 6.079], [0.846, 1.313, 10.213], [5.14, 5.73, 9.887], [9.254, 2.293, 17.251], [6.157, 5.347, 16.518], [5.318, 7.782, 7.407], [0.31, 5.913, 6.858], [3.46, 8.271, 5.732], [3.184, 1.482, 12.506], [8.858, 8.914, 8.558], [5.643, 9.071, 8.34], [3.046, 8.703, 10.626], [2.117, 8.838, 8.158], [7.311, 4.863, 5.069], [4.976, 3.59, 5.017], [1.847, 2.175, 7.361], [2.095, 8.552, 6.559], [9.027, 7.332, 9.065], [7.51, 0.029, 11.658], [7.664, 1.004, 9.411], [9.296, 1.217, 5.899], [0.964, 7.926, 15.752], [3.314, 3.917, 8.741], [4.357, 10.012, 8.658], [9.771, 6.56, 7.884], [7.642, 6.488, 9.362], [6.4, 3.652, 7.85], [5.002, 7.804, 5.807], [8.697, 2.614, 5.323], [9.996, 7.153, 10.324], [8.28, 0.032, 5.35], [10.137, 0.371, 9.772], [7.788, 2.607, 11.757], [2.713, 6.172, 9.98], [8.874, 0.069, 8.817], [6.465, 9.286, 11.482], [1.554, 6.864, 12.07], [6.719, 10.214, 5.754], [3.318, 1.574, 5.495], [5.481, 2.404, 7.279], [0.517, 1.389, 11.848], [7.097, 1.422, 10.878], [8.514, 4.124, 5.881], [2.209, 0.524, 9.809], [6.064, 8.851, 5.129], [7.06, 3.826, 12.606], [7.828, 4.181, 13.968], [1.253, 4.799, 7.591], [2.924, 7.215, 11.228], [6.86, 2.448, 21.099], [1.863, 2.276, 18.811], [8.325, 2.445, 22.492], [8.163, 3.448, 16.887], [1.939, 4.189, 19.431], [1.607, 5.948, 21.102], [1.607, 9.452, 21.099], [1.61, 2.451, 21.109], [9.583, 9.461, 20.901], [4.371, 7.702, 22.858], [4.258, 5.721, 18.116], [10.714, 2.996, 17.597], [0.604, 0.772, 19.287], [7.177, 4.193, 22.921], [4.334, 9.462, 20.902], [2.933, 8.552, 15.922], [10.061, 9.047, 17.502], [4.369, 4.2, 22.868], [5.747, 7.696, 21.392], [8.33, 5.945, 22.49], [5.789, 7.791, 19.174], [1.932, 7.7, 22.911], [9.585, 2.449, 20.91], [5.741, 0.698, 21.391], [6.487, 6.012, 18.428], [10.787, 9.099, 11.763], [7.639, 7.054, 14.864], [0.491, 0.701, 21.394], [3.136, 0.58, 18.706], [4.66, 9.501, 18.777], [1.268, 9.523, 18.596], [7.182, 7.696, 22.917], [2.542, 6.071, 19.074], [1.344, 4.082, 16.037], [8.33, 9.45, 22.488], [4.018, 1.232, 16.547], [5.841, 0.607, 19.274], [9.262, 9.494, 14.006], [3.079, 5.948, 22.488], [6.857, 9.447, 21.102], [3.078, 2.449, 22.496], [9.617, 4.2, 22.865], [2.579, 2.638, 16.952], [1.926, 0.698, 22.92], [1.532, 5.754, 17.385], [5.516, 2.267, 17.127], [0.759, 7.486, 19.173], [8.503, 1.542, 18.462], [9.616, 0.697, 22.866], [8.368, 6.348, 17.672], [6.327, 4.225, 19.282], [8.056, 5.191, 15.634], [7.174, 0.698, 22.917], [5.502, 1.61, 10.837], [4.368, 0.701, 22.864], [1.929, 4.202, 22.923], [0.494, 7.701, 21.389], [6.726, 2.332, 18.636], [10.34, 6.936, 17.248], [0.493, 4.197, 21.397], [0.925, 0.433, 14.08], [9.584, 5.951, 20.905], [9.622, 7.702, 22.858], [4.337, 5.946, 20.905], [3.078, 9.453, 22.486], [4.334, 2.453, 20.91], [5.742, 4.194, 21.396], [1.776, 10.244, 16.673], [6.858, 5.944, 21.106], [10.442, 9.986, 15.7], [3.163, 4.733, 15.454], [1.38, 3.336, 14.118], [5.515, 3.448, 12.916], [4.007, 0.072, 13.349], [4.552, 9.743, 16.79], [4.462, 2.571, 11.824], [7.159, 8.112, 12.35], [4.385, 1.101, 14.692], [9.665, 6.923, 12.933], [2.865, 5.041, 13.236], [3.289, 9.186, 14.139], [5.346, 7.714, 13.777], [4.04, 6.752, 12.275], [10.338, 10.346, 12.791], [8.431, 7.909, 13.582], [4.228, 7.105, 15.628], [4.397, 5.545, 16.369], [2.979, 8.29, 18.36], [9.593, 1.198, 16.106], [10.104, 5.324, 15.844], [1.589, 1.848, 13.254]]}, "run_times": ["melt and quench of 2 cells with the learned potential PET-MAD, 64 runs (163 atoms): 1,989 to 5,285 s each on 4 vCPUs (AMD EPYC, Intel Xeon).", "r²SCAN relaxation, 127 runs (163 atoms): 100 to 832 s each on 16 vCPUs (AMD EPYC, Intel Xeon).", "HSE06 single point, 4 runs (163 atoms): 403 to 799 s each on 16 vCPUs (AMD EPYC, Intel Xeon)."]}